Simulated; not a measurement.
{"formula": "RbNi(CO3)2", "space_group": "C2/c", "property": "orbital make-up of the electronic states", "method": {"name": "r²SCAN+U (U = 2.4 eV on Ni), with Löwdin's projections of the states", "program": "our DFT code", "known_error": "In our tests on eleven compounds of Cr to Ni, VASP's U, which acts on other orbitals than our DFT code's, gave the d states 1 to 9 points more of the valence edge, in one made the lowest empty state another band's, and moved the d states' centre up by up to 0.4 eV and the anion's p down by up to 0.6 in the five where those were compared, while another choice of orbitals often changes a share by 10 to 60% of itself."}, "notes": ["Our DFT code projects the states on free atoms' orbitals, made orthogonal by Löwdin's method, and our own script averages over energy, so counts and shares are approximate.", "A shell's centre is the mean energy of the middle 80% of its filled states, over all its element's atoms, and its marks are the means around their 10% and 90% points. Its count includes its share of the bonds, so a formally empty shell has one too.", "What a shell has below the lowest energy that is counted, as in the 2s bands of N, O and F, is left out, so its count can be short.", "Energies are from the Fermi level, and states are counted down to −12 eV, or −17 for Rb 4p. A shell may have gaps between its marks, so its centre is a mean and needn't be a level. Weight in a distant band can pull a mark far out, and the centre too.", "The U lowers the filled states of the shell that it acts on and raises the empty ones, so these figures depend on its size.", "Densities of states are of both spins, and are converged to about 5%, except beside narrow peaks and in dips. Those at the Fermi level are averaged over about 0.1 eV, so beside a steep edge they take in its tail.", "The empty d shell of Rb isn't projected on, though those of Ca, Sr and Ba are. So the other atoms' figures take in part of that weight, and can read up to about a fifth higher than they would beside one of those three.", "The rest of the states lies in shells that aren't named, such as most elements' outer s, or in no orbital, as between the atoms. Most metals' empty p shells aren't projected on, so their neighbours' counts and shares take in part of that weight.", "These states are calculated without spin–orbit coupling, which would split Rb 4p.", "The remaining notes are on the crystal's structure and ground state.", "r²SCAN+U can choose the wrong magnetic order, or give one to a crystal that really has none."], "caution": "The crystal's structure or ground state is in some doubt; see the notes after the results.", "values": {"filled_shells": {"Rb 4p": {"electrons_per_atom": 6.0, "centre_eV": -8.76, "lower_mark_eV": -9.0, "upper_mark_eV": -7.7}, "Ni 3d": {"electrons_per_atom": 8.1, "centre_eV": -2.93, "lower_mark_eV": -5.4, "upper_mark_eV": -1.2}, "C 2p": {"electrons_per_atom": 1.4, "centre_eV": -6.17, "lower_mark_eV": -7.6, "upper_mark_eV": -4.8}, "O 2p": {"electrons_per_atom": 4.8, "centre_eV": -3.45, "lower_mark_eV": -7.8, "upper_mark_eV": -0.9}}, "states_at_the_fermi_level_per_eV_per_atom": 0.46, "mean_states_per_eV_per_atom_in_ranges_from_the_fermi_level": {"−1.5 to 0 eV": 0.54, "−0.3 to 0 eV": 0.32, "0 to 0.3 eV": 0.28, "0 to 1.5 eV": 0.069}, "shares_at_the_fermi_level_percent": {"O 2p": 92, "Ni 3d": 7, "the rest": 1}, "states_at_the_fermi_level_per_eV_per_atom_of_its_element": {"Ni 3d": 0.31, "C 2p": 0.006, "O 2p": 0.7}}, "structure": {"cell": {"a": 8.431, "b": 9.283, "c": 6.935, "beta": 111.89}, "sites": [["Rb", "4e", 0, 0.1011, 0.25], ["Ni", "4e", 0, 0.6546, 0.25], ["C", "8f", 0.1995, 0.3924, 0.2041], ["O", "8f", 0.0705, 0.3404, 0.0586], ["O", "8f", 0.1573, 0.1732, 0.7235], ["O", "8f", 0.1911, 0.4878, 0.7923]], "relaxed_in": "r²SCAN+U (U = 2.4 eV on Ni)", "starting_structure": "a calculated one from the Alexandria database"}, "ground_state": {"method": "r²SCAN+U", "program": "our DFT code", "energy_above_hull_meV_per_atom": 88, "magnetic_order": "antiferromagnetic", "kind_of_order_is_decided_in_this_method": false}, "notes_on_the_results": {"notes": ["Within 1.5 eV of the Fermi level the density of states, per eV and atom and averaged over about 0.1 eV, is highest (1.16) at the lower end of that range. Within 1.5 eV of the Fermi level it is lowest (0.000) at the upper end of that range.", "The remaining notes are on the crystal's structure and ground state.", "The magnetic order is undecided, since the lowest states are too close to rank with confidence.", "The electrons with a U may settle in several states, and this is the lowest that a search found in this cell.", "The crystal comes out as a metal with its U, which suits insulators: a U favours moments, and an order of charges or orbitals that would open a gap can be missed."]}, "run_times": {"this_property": ["Our DFT code, r²SCAN+U single point with density of states (20 atoms, 6×6×6 k-mesh, 1,210-point k-mesh for the density of states, spin-polarised): 6.6 min on 16 vCPUs (Intel Xeon)."]}}